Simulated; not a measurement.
{"formula": "Ag2PbRuCl8", "space_group": "P-1", "property": "band gap", "method": {"name": "HSE06, without phonons or spin–orbit coupling", "program": "dft", "known_error": "In our one test on a magnet of a 4d or 5d metal HSE06's gap was about 2 eV wider than the measured one, and in 44 magnetic insulators of 3d metals it missed by 0.7 eV on average."}, "notes": ["Whether the gap is direct is judged in the zone of the magnetic cell, which is twice as large as the crystal's primitive cell and folds its bands.", "Spin–orbit coupling, which is left out, may change this gap.", "The remaining notes are on the crystal's structure and ground state.", "The magnetic orders were compared without spin–orbit coupling, which is strong on Ru, and can change which is lowest.", "r²SCAN+rVV10 can choose the wrong magnetic order, or give one to a crystal that really has none."], "caution": "The crystal's structure or ground state is in some doubt; see the notes after the results.", "structure": {"cell": {"a": 6.356, "b": 6.137, "c": 8.111, "alpha": 66.6, "beta": 87.78, "gamma": 78.8}, "sites": [["Ag", "2i", 0.4735, 0.2484, 0.2249], ["Pb", "1a", 0, 0, 0], ["Ru", "1b", 0, 0, 0.5], ["Cl", "2i", 0.0308, 0.2984, 0.2095], ["Cl", "2i", 0.1389, 0.2198, 0.6332], ["Cl", "2i", 0.3438, 0.8047, 0.4806], ["Cl", "2i", 0.4268, 0.7282, 0.0883]], "relaxed_in": "r²SCAN+rVV10", "starting_structure": "a calculated one from the Alexandria database"}, "values": {"band_gap_eV": 0.9, "gap_type": "direct", "least_direct_gap_eV": 0.9, "band_gap_with_spin_orbit_eV": null}, "ground_state": {"method": "r²SCAN+rVV10", "program": "dft", "energy_above_hull_meV_per_atom": 40, "band_gap_eV": 0.22, "band_gap_with_spin_orbit_eV": 0.22, "magnetic_order": "antiferromagnetic"}, "notes_on_the_results": {"notes": ["HSE06 with spin–orbit coupling isn't set up here for magnets. The change that the coupling makes in r²SCAN+rVV10 would leave a gap of 0.89 eV, but what it does to this partly filled shell there needn't hold in HSE06.", "The remaining notes are on the crystal's structure and ground state.", "The crystal's relaxation moved far from the starting structure."]}, "run_times": {"this_property": ["HSE06 single point with band energies, 3 runs (24 atoms, 18 k-points, bands at 7 k-points, spin-polarised): 64 s to 2.2 min each on 32 vCPUs (Intel Xeon), summing to 4.4 min.", "PBEsol+U single point, 4 runs (24 atoms, 6 k-points, spin-polarised): 15 to 19 s each on 4 vCPUs (Intel Xeon), summing to 71 s.", "PBEsol+U search for the lowest filling of the orbitals (24 atoms, 6 k-points, spin-polarised, light settings): 3.1 min on 4 vCPUs (Intel Xeon).", "Together these used 2.6 vCPU-hours."]}}